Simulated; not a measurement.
{"formula": "Dy2Rh3Sn5", "space_group": "Cmc2_1", "property": "Bader charges", "method": {"name": "r²SCAN, with Bader's analysis of the density", "program": "our DFT code", "known_error": "In our tests on ten compounds of lanthanides with 4f in the core, our DFT code's charge on the lanthanide was 0.03 to 0.08 e higher than VASP's, and no other element's differed by more."}, "notes": ["Sites are numbered by element in the order of the structure's list, and are given only where an element's atoms differ by 0.05 e or more.", "A Bader charge is not an oxidation state: in a salt it's usually smaller, and in an alloy it also counts how the atoms share the space.", "Our own script averages the atoms' charges, and gives any maximum of the density on a bond between two like atoms of a non-metal or metalloid to those atoms.", "Electrons between the atoms, as in an electride, count as an atom's unless the density has a maximum there.", "The values leave out spin–orbit coupling.", "The remaining notes are on the crystal's structure and ground state.", "Dy is calculated as trivalent, with its 4f electrons held in the core, so their moment and levels are left out. Its PAW file is pslibrary's, regenerated with an added f projector that was set by agreement with VASP.", "The ground state's values with spin–orbit coupling are our DFT code's without it, plus the changes that VASP finds in r²SCAN, since our DFT code can't add it with our PAW files that hold 4f electrons in the core."], "values": {"mean_charges_e": {"Dy": 1.56, "Rh": -1.18, "Sn": 0.08}, "charges_of_unlike_sites_e": {"Rh1": -1.23, "Rh2": -1.07, "Rh3": -1.25, "Sn1": -0.01, "Sn2": 0.19, "Sn3": 0.0, "Sn4": 0.29, "Sn5": -0.04}, "mean_basin_volumes_Å3": {"Dy": 17.0, "Rh": 21.8, "Sn": 21.9}}, "structure": {"cell": {"a": 4.401, "b": 26.358, "c": 7.211}, "sites": [["Dy", "4a", 0, 0.0247, 0], ["Dy", "4a", 0, 0.3285, 0.0227], ["Rh", "4a", 0, 0.1064, 0.7461], ["Rh", "4a", 0, 0.2775, 0.5302], ["Rh", "4a", 0, 0.4496, 0.7775], ["Sn", "4a", 0, 0.0962, 0.3755], ["Sn", "4a", 0, 0.2053, 0.8152], ["Sn", "4a", 0, 0.21, 0.2434], ["Sn", "4a", 0, 0.38, 0.4934], ["Sn", "4a", 0, 0.4527, 0.1614]], "relaxed_in": "r²SCAN", "starting_structure": "a calculated one from the Materials Project"}, "ground_state": {"method": "r²SCAN", "program": "our DFT code", "energy_above_hull_meV_per_atom": 0, "magnetic_order_without_4f_moments": "none"}, "run_times": {"this_property": ["Our DFT code, r²SCAN single point with Bader charges (20 atoms, 288 k-points): 59 s on 16 vCPUs (AMD EPYC)."]}}